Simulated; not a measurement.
{"formula": "CsLiDy2S4", "space_group": "Cmcm", "property": "band gap", "method": {"name": "HSE06, without phonons or spin–orbit coupling", "program": "our DFT code", "known_error": "In our tests on six semiconductors with 4f electrons in the core, HSE06's gap was narrower than the measured one, mostly an edge of absorption, by 0.35 eV on average and by up to 0.6."}, "notes": ["HSE06's band edges were sought on its k-mesh, at points where the ground state's bands lie at or near their edges, and where its own levels pointed to a narrower gap. So a place that symmetry doesn't fix is usually taken from those bands, and is only rough.", "Real 4f levels can lie within the gap, and absorb light below it.", "Coordinates of k are in the reciprocal axes of the conventional cell.", "The remaining notes are on the crystal's structure and ground state.", "Dy is calculated as trivalent, with its 4f electrons held in the core, so their moment and levels are left out. Its PAW file is pslibrary's, regenerated with an added f projector that was set by agreement with VASP."], "structure": {"cell": {"a": 4.042, "b": 13.744, "c": 14.023}, "sites": [["Cs", "4c", 0, 0.1047, 0.25], ["Li", "4c", 0, 0.8241, 0.25], ["Dy", "8f", 0, 0.3656, 0.0599], ["S", "4a", 0, 0, 0], ["S", "4c", 0, 0.4101, 0.25], ["S", "8f", 0, 0.2581, 0.6026]], "relaxed_in": "r²SCAN+rVV10", "starting_structure": "a calculated one from the Alexandria database"}, "values": {"band_gap_eV": 2.83, "gap_type": "indirect", "valence_top_at": "near k = (0, 1, 0.39)", "conduction_bottom_at": "zone-boundary point k = (0, 1, 0)", "least_direct_gap_eV": 2.89, "least_direct_gap_at": "near k = (0, 1, 0.33)"}, "ground_state": {"method": "r²SCAN+rVV10", "program": "our DFT code", "energy_above_hull_meV_per_atom": 15, "band_gap_eV": 2.25, "magnetic_order_without_4f_moments": "none"}, "notes_on_the_results": {"notes": ["At their nearest, the two edges' k-points lie 0.17 Å⁻¹ apart."]}, "run_times": {"this_property": ["Our DFT code, HSE06 single point with band energies (16 atoms, 24 k-points, bands at 5 k-points): 5.0 min on 16 vCPUs (Intel Xeon)."]}}